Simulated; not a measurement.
{"formula": "MgZnSeS", "space_group": "R3m", "property": "point defect", "of": {"defect": "N on S's site"}, "method": {"name": "DD-RSH-CAM supercell at one k-point, with the atoms held where r²SCAN left them after a search in PBEsol, and corrected for its size", "program": "VASP 6.6.1, with our DFT code for the band gap and the permittivities, and pydefect 0.10.1 for the correction", "known_error": "Four deep acceptors' levels were 0.4 to 1.2 eV deeper than measured."}, "notes": ["Charges from +3 to −1 were calculated, in a supercell of 48 atoms whose images lie 10.6 Å apart. There, at one mean-value k-point, away from Γ, VASP relaxed 16 defect structures with PBEsol, and then, with r²SCAN, the best at each charge that the defect held. A relaxation stops, often at its first step in the second functional, once it is predicted to gain under 4 meV more in the first or 8 meV in the second, and that gain is counted. One that runs out of steps may have up to 50 meV left. The size correction (after Kumagai and Oba) uses a static permittivity of 7.6 to 7.9 by axis.", "Only the nearest neighbours are listed, so longer bonds may be left out.", "The remaining notes are on the crystal's structure and ground state.", "The gap in r²SCAN is typically 20 to 30% too narrow, by our tests."], "caution": "Some of these results are doubtful; see the notes after them.", "structure": {"cell": {"a": 4.011, "c": 19.619}, "sites": [["Mg", "3a", 0, 0, 0], ["Zn", "3a", 0, 0, 0.4923], ["Se", "3a", 0, 0, 0.8683], ["S", "3a", 0, 0, 0.3731]], "relaxed_in": "r²SCAN", "starting_structure": "a calculated one from the Alexandria database"}, "values": {"host_band_gap_eV": 3.86, "stable_charges": [1, 0, -1], "further_charges_may_be_stable": true, "transition_levels": [{"charges": "+1/0", "above_valence_band_eV": 0.32, "below_conduction_band_eV": 3.54}, {"charges": "0/-1", "above_valence_band_eV": 0.76, "below_conduction_band_eV": 3.1}]}, "ground_state": {"method": "r²SCAN", "program": "our DFT code", "energy_above_hull_meV_per_atom": 26, "magnetic_order": "none"}, "notes_on_the_results": {"notes": ["VASP then ran DD-RSH-CAM on three of the defect's structures and on the perfect cell, with the atoms held. Those are the states that were stable in r²SCAN or might become so, and the hybrid hasn't tested any other charge. The valence-band top is the perfect cell's highest level, moved by r²SCAN's step from its k-point to the true top, and the gap of 3.9 eV is DD-RSH-CAM's by our DFT code. DD-RSH-CAM's share of exact exchange falls from 100% at short range to 20% at long range, which is the inverse of the crystal's electronic permittivity, and is half way between at 0.4 Å.", "As the Fermi level rises through the gap, the defect's charge goes from +1 to 0, then −1. (+1/0) lies 0.32 eV above the valence-band top and 3.54 eV below the conduction-band bottom. (0/−1) lies 0.76 eV above the valence-band top and 3.10 eV below the conduction-band bottom.", "Counting from the valence-band top, the study from r²SCAN's energies, in HSE06's gap of 3.0 eV, has (0/−1) at 0.54 eV. That puts (0/−1) 2.48 eV below HSE06's conduction-band bottom. That study's energy at a charge of 0 isn't plain r²SCAN's, whose self-interaction tends to spread a carrier. The trapped hole's energy is taken from its orbital, as calculated in the same structure without that carrier.", "At a charge of −1, it has 1 Zn at 1.94 Å and 3 Mg at 2.02 Å, where S had 1 Zn at 2.34 Å and 3 Mg at 2.44 Å. At a charge of 0, with one unpaired electron and 78% of the atoms' spin on one N, it has 1 Zn at 1.96 Å and 3 Mg at 2.11 to 2.16 Å, where S had 1 Zn at 2.34 Å and 3 Mg at 2.44 Å. At a charge of +1, it has 1 S at 1.81 Å, 1 Zn at 2.01 Å and 2 Mg at 2.07 to 2.10 Å, where S had 1 Zn at 2.34 Å and 3 Mg at 2.44 Å (of which 1 Mg is now 4.24 Å away), and lies 1.2 Å off the site, and one S atom has moved 1.2 Å towards the defect's site.", "At a charge of 0, DD-RSH-CAM leaves a force of 0.8 eV/Å, net of any in the perfect cell, on an atom, so that state might gain up to some tenths of an eV by relaxing. With self-interaction taken out, the study in r²SCAN traps a hole 0.54 eV from the valence-band top, at a charge of 0. Methods can differ by half an eV or more on such a carrier, even on one structure.", "No starting structure put a second hole into the first one's distortion, so a state with two may lie lower than any here, which would deepen its level or add one."]}, "run_times": {"this_property": ["Our DFT code, r²SCAN DFPT permittivity and Born charges with their ground state (4 atoms, 196 k-points, further k-points of its own for the field's response): 22 s on 4 vCPUs (AMD EPYC).", "Our DFT code, RPA@r²SCAN dielectric matrix at one q-point with its ground state (4 atoms, 4 k-points, 818 empty bands, 150 eV screening cutoff): 8 s on 4 vCPUs (AMD EPYC).", "Our DFT code, DD-RSH-CAM single point (4 atoms, 108 k-points): 15 s on 16 vCPUs (AMD EPYC).", "Our DFT code, r²SCAN single point (4 atoms, 108 k-points): 4 s on 4 vCPUs (AMD EPYC).", "Our DFT code, HSE06 single point (4 atoms, 108 k-points): 11 s on 16 vCPUs (AMD EPYC).", "Our DFT code, r²SCAN single point with band energies (4 atoms, 196 k-points, bands at 4 k-points): 5 s on 4 vCPUs (AMD EPYC).", "Our DFT code, r²SCAN DFPT Γ-point phonons, permittivity and Born charges with their ground state (4 atoms, 196 k-points, further k-points of its own for the field's response): 27 s on 4 vCPUs (AMD EPYC).", "pydefect, finite-size charge corrections, 25 runs: 1 to 4 s each on 4 vCPUs (AMD EPYC), summing to 73 s.", "Its runs, timed or not, include those on the perfect crystal, and the semilocal search for the defect's structures."]}}